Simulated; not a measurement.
{"subject": "A step of wet etching: the Si–N bond of Si(NH₂)₃–N(CH₃)SiH₃, attacked in water by F⁻, with 3 further water molecules", "context": "The cluster is a free molecule that stands for one site of SiCN, with no lattice to hold it. The etchant is met in ammonium fluoride and buffered HF. Clusters and etchants are crossed systematically, so this needn't be a workable etch, and one step's rate isn't a film's etch rate.", "cluster_smiles": "C[N:2]([SiH3])[Si:1](N)(N)N", "etchant_smiles": "[F-:3]", "numbered_atoms": "1 is the centre, 2 leaves it, and 3 or an atom like it attacks. Protons on N, O, S and halogens are free to move, so the names are of the starting forms.", "total_charge": -1, "method": {"search": "A learned potential (OrbMol-v2), with a correction for the solvent that we fitted to DFT, searched at random for the complexes, intermediates and saddles, with protons passing directly or by way of the other molecules. It kept only paths on which the named etchant breaks the named bond, though a water may bind the centre too, and which leave the cluster's other bonds whole. So an attack by another of the molecules, on another bond or on a capping group may be faster. Most of that search ran on a quicker network that we taught to copy the potential, which then refined the lowest. All structures are closed shells, so no path by way of radicals, or of the solid's own electrons and holes, was searched.", "structures_and_vibrations": "B3LYP-D4 in PySCF, in a C-PCM continuum of water with SMD's radii (but at least 2 Å for metals), then converged the lowest candidates, followed each saddle downhill to both its ends by relaxations in short steps, and gave the vibrations, by differences of its forces. Its basis is def2-SVP on H to F, and def2-TZVP on heavier atoms without the main groups' f functions, with diffuse functions on N, chalcogens and halogens. Every structure, vibration and energy here is from DFT or beyond. ", "energies": "Final energies are single points by PySCF, in the def2-TZVPD basis with density fitting, in SMD's continuum of water at 25 °C, with SMD18's radii for Br and I and at least 2 Å for each metal. Elements past Kr have def2's scalar-relativistic core potentials, and there is no other relativity, no spin–orbit coupling and no counterpoise correction. The second continuum is C-PCM, with 1.2 times the van der Waals radii (1.32 Å for H, and at least 2.4 Å for metals) and no surface tensions. The values in a vacuum are on the same structures. There most ions with two or more negative charges don't bind their last electrons, which only the basis holds in. CCSD(T) is a composite estimate of its basis limit in a vacuum, with ωB97M-V's solvation energy added: Hartree–Fock in quadruple zeta, MP2's correlation extrapolated from triple and quadruple zeta (both by PySCF), and Psi4's DLPNO-CCSD(T) less its local MP2 in triple zeta, with its normal cut-offs, but for a tight one on pairs and looser ones on triples. The bases are jun-cc-pV(n+d)Z for H, B to F and Al to Cl, cc-pwCVnZ for the d block, and aug-cc-pwCVnZ less its highest diffuse shell for the heavier p block, with core potentials from Cu on. The d block's outer cores and the heavier p block's d shells are correlated, and other cores are frozen. On 14 small reactions of ours, the local approximation was 0.014 eV (0.6% of their mean size) from canonical CCSD(T) on average, and at most 0.04 eV (3%), and bound every complex a little too weakly.", "charges_and_bond_orders": "Charges, Wiberg's bond orders (both in intrinsic atomic orbitals) and frontier levels are ωB97M-V's in SMD. Atoms are numbered by their lines in that point's own structure, and angles are in degrees.", "free_energies": "A free energy adds to each method's energy the zero-point and thermal terms of a rigid rotor and harmonic oscillator, with Grimme's free-rotor entropy for soft modes, at 1 mol/L. Each state is the lowest arrangement that was found for it, with no symmetry number or entropy of conformers, so values are for one bond. Changes of conformer and of hydrogen bonds, the moves of protons away from an intermediate's centre or within the reactants' and products' complexes, and a metal's uptake of water are all taken to be fast.", "barriers_and_rates": "The barrier is the largest rise in free energy along the path, from the separate reactants, their complex, or any intermediate that is reached before that rise's top. B3LYP-D4, with estimated thermal terms, judges which minima off the path are so reached. But where such a minimum seemed deep enough to raise the barrier, and its way in lay within about 30 kJ/mol of that top, ωB97M-V at 25 °C settles it for all methods. Every method's barrier is along the path that is lowest by ωB97M-V, which needn't be its own lowest. Rates are Eyring's, with no tunnelling or recrossing. The continuum is that of pure water at 25 °C at every temperature, which is a rough stand-in for a hot or concentrated bath, and its own entropy is counted in the energy. Bringing molecules together costs a gas's entropy here, so a barrier from the separate reactants probably grows too fast with temperature, by roughly 15 kJ/mol in 100 K, and these rates give no reliable activation energy."}, "known_errors": "These calculations missed their check against measurements, in every method. On 31 measured rates of molecules in water, ωB97M-V's barriers are 13 kJ/mol (17%) off on average, which is over a hundredfold in rate. It orders 49 of 53 clearly different pairs of molecules' rates rightly, but its differences are about as far off as the measured ones are large. Against 19 etch rates of Si, Ge and their compounds, each taken as one site's barrier, it's 27 kJ/mol (30%) off, and orders only 16 of 21 clear pairs rightly, so it doesn't predict selectivities. Its 22 activation energies are 30 kJ/mol (51%) too low on average. No molecule tested an oxidation, fluoride's attack on Si, or any bond of Si or Ge but Si–O, and nothing tested HfO₂, ZrO₂, a low-k film or any III–V compound but AlN. For Si–N bonds, ωB97M-V's barriers are 38 kJ/mol (40%) too low on average against six etch rates of silicon nitride, and they wrongly make it faster than silica in dilute HF. In our own tests, three new searches in place of the one, with an earlier and less thorough way of following them up, moved 102 barriers by 4 kJ/mol (6%) on average, 13 of them by over 10, and by at most 26. Converging and vibrating the structures again in a triple-zeta basis on every atom moved 21 smaller cases' barriers by 1.2 kJ/mol (1.4%) on average, and by at most 4. The forces leave out the grid's response. Adding it, on a finer grid, moved 34 structures' free energies by 0.3 kJ/mol on average (0.4% of a typical barrier), and by at most 3.", "separate_reactants": {"about": "The zero of every level is the cluster alone at 1 mol/L, and the etchant together with its waters at 1 mol/L, each in the continuum.", "cluster": {"centre": "Si4", "centre's_charge": 1.73, "centre's_neighbours": [{"atoms": "Si4–N2", "group": "N(C)(Si), which leaves", "length_ang": 1.738, "bond_order": 0.72, "charge": -1.03, "hydrogen_bonds_accepted": 0}, {"atoms": "Si4–N5", "group": "NH₂", "length_ang": 1.719, "bond_order": 0.81, "charge": -1.05, "hydrogen_bonds_accepted": 0, "angle_from_the_leaving_atom": 106}, {"atoms": "Si4–N6", "group": "NH₂", "length_ang": 1.72, "bond_order": 0.81, "charge": -1.06, "hydrogen_bonds_accepted": 0, "angle_from_the_leaving_atom": 119}, {"atoms": "Si4–N7", "group": "NH₂", "length_ang": 1.724, "bond_order": 0.79, "charge": -1.05, "hydrogen_bonds_accepted": 0, "angle_from_the_leaving_atom": 103}], "highest_filled_eV": -8.872, "lowest_empty_eV": 0.859}, "etchant_with_its_waters": {"molecules": "F⁻ + 3 H₂O", "highest_filled_eV": -11.043, "imaginary_modes_counted_as_real_per_cm": ["44i"]}}, "mechanism": "associative: the centre takes a new group, and the bond breaks afterwards", "lowest_path_found": [{"point": "the reactants' complex", "molecules": "Si₂CH₁₂N₄ + F⁻ + 3 H₂O", "free_energy_at_25_C_kJ_per_mol": {"ωB97M-V": 33.8, "PBE0-D3(BJ)": 26.3, "r²SCAN-D4": 24.3, "LC-ωPBE-D3(BJ)": 34.6, "ωB97M-V in C-PCM": 43.4}, "energy_without_thermal_terms_by_ωB97M-V_kJ_per_mol": -42.3, "centre": "Si4", "centre's_charge": 1.74, "centre's_neighbours": [{"atoms": "Si4–N2", "group": "N(C)(Si), which leaves", "length_ang": 1.734, "bond_order": 0.74, "charge": -1.02, "hydrogen_bonds_accepted": 0}, {"atoms": "Si4–N5", "group": "NH₂", "length_ang": 1.727, "bond_order": 0.79, "charge": -1.02, "hydrogen_bonds_accepted": 1, "angle_from_the_leaving_atom": 109}, {"atoms": "Si4–N6", "group": "NH₂", "length_ang": 1.735, "bond_order": 0.77, "charge": -1.02, "hydrogen_bonds_accepted": 1, "angle_from_the_leaving_atom": 114}, {"atoms": "Si4–N7", "group": "NH₂", "length_ang": 1.728, "bond_order": 0.79, "charge": -1.01, "hydrogen_bonds_accepted": 1, "angle_from_the_leaving_atom": 111}]}, {"point": "saddle 1", "what": "Between the two ends of its descents, Si4–F8 forms.", "unstable_mode_per_cm": "144i", "that_mode_mostly_changes": ["Si4–F8"], "free_energy_at_25_C_kJ_per_mol": {"ωB97M-V": 72.5, "PBE0-D3(BJ)": 73.3, "r²SCAN-D4": 65.0, "LC-ωPBE-D3(BJ)": 79.9, "ωB97M-V in C-PCM": 74.1}, "energy_without_thermal_terms_by_ωB97M-V_kJ_per_mol": -8.5, "centre": "Si4", "centre's_charge": 1.72, "centre's_neighbours": [{"atoms": "Si4–N2", "group": "N(C)(Si), which leaves", "length_ang": 1.777, "bond_order": 0.67, "charge": -1.02, "hydrogen_bonds_accepted": 0}, {"atoms": "Si4–N5", "group": "NH₂", "length_ang": 1.734, "bond_order": 0.79, "charge": -1.04, "hydrogen_bonds_accepted": 0, "angle_from_the_leaving_atom": 100}, {"atoms": "Si4–N6", "group": "NH₂", "length_ang": 1.757, "bond_order": 0.73, "charge": -0.99, "hydrogen_bonds_accepted": 1, "angle_from_the_leaving_atom": 100}, {"atoms": "Si4–N7", "group": "NH₂", "length_ang": 1.754, "bond_order": 0.74, "charge": -1.0, "hydrogen_bonds_accepted": 1, "angle_from_the_leaving_atom": 101}, {"atoms": "Si4–F8", "group": "F", "length_ang": 2.283, "bond_order": 0.18, "charge": -0.74, "hydrogen_bonds_accepted": 1, "angle_from_the_leaving_atom": 179}]}, {"point": "intermediate 1", "what": "an adduct", "molecules": "Si₂CH₁₂N₄F⁻ + 3 H₂O", "free_energy_at_25_C_kJ_per_mol": {"ωB97M-V": 55.0, "PBE0-D3(BJ)": 51.6, "r²SCAN-D4": 42.4, "LC-ωPBE-D3(BJ)": 62.0, "ωB97M-V in C-PCM": 54.1}, "energy_without_thermal_terms_by_ωB97M-V_kJ_per_mol": -33.4, "centre": "Si4", "centre's_charge": 1.73, "centre's_neighbours": [{"atoms": "Si4–N2", "group": "N(C)(Si), which leaves", "length_ang": 1.774, "bond_order": 0.7, "charge": -1.0, "hydrogen_bonds_accepted": 0}, {"atoms": "Si4–N5", "group": "NH₂", "length_ang": 1.772, "bond_order": 0.72, "charge": -0.99, "hydrogen_bonds_accepted": 1, "angle_from_the_leaving_atom": 119}, {"atoms": "Si4–N6", "group": "NH₂", "length_ang": 1.838, "bond_order": 0.61, "charge": -0.98, "hydrogen_bonds_accepted": 1, "angle_from_the_leaving_atom": 100}, {"atoms": "Si4–N7", "group": "NH₂", "length_ang": 1.775, "bond_order": 0.71, "charge": -0.99, "hydrogen_bonds_accepted": 1, "angle_from_the_leaving_atom": 119}, {"atoms": "Si4–F8", "group": "F", "length_ang": 1.827, "bond_order": 0.38, "charge": -0.66, "hydrogen_bonds_accepted": 0, "angle_from_the_leaving_atom": 85}]}, {"point": "saddle 2", "what": "Between the two ends of its descents, H24 moves from O9 to N2.", "unstable_mode_per_cm": "981i", "that_mode_mostly_changes": ["O9–H24", "N2–H24"], "free_energy_at_25_C_kJ_per_mol": {"ωB97M-V": 78.7, "PBE0-D3(BJ)": 73.7, "r²SCAN-D4": 60.0, "LC-ωPBE-D3(BJ)": 82.2, "ωB97M-V in C-PCM": 84.7}, "energy_without_thermal_terms_by_ωB97M-V_kJ_per_mol": -1.0, "centre": "Si4", "centre's_charge": 1.73, "centre's_neighbours": [{"atoms": "Si4–N2", "group": "NH(C)(Si), which leaves", "length_ang": 1.985, "bond_order": 0.46, "charge": -0.88, "hydrogen_bonds_accepted": 0}, {"atoms": "Si4–N5", "group": "NH₂", "length_ang": 1.763, "bond_order": 0.72, "charge": -1.0, "hydrogen_bonds_accepted": 1, "angle_from_the_leaving_atom": 90}, {"atoms": "Si4–N6", "group": "NH₂", "length_ang": 1.766, "bond_order": 0.72, "charge": -1.0, "hydrogen_bonds_accepted": 1, "angle_from_the_leaving_atom": 92}, {"atoms": "Si4–N7", "group": "NH₂", "length_ang": 1.742, "bond_order": 0.78, "charge": -1.03, "hydrogen_bonds_accepted": 0, "angle_from_the_leaving_atom": 91}, {"atoms": "Si4–F8", "group": "F", "length_ang": 1.761, "bond_order": 0.45, "charge": -0.68, "hydrogen_bonds_accepted": 0, "angle_from_the_leaving_atom": 177}], "other_changing_bonds": [{"atoms": "N2–H24", "length_ang": 1.241, "bond_order": 0.48}, {"atoms": "O9–H24", "length_ang": 1.291, "bond_order": 0.37}]}, {"point": "intermediate 2", "what": "an adduct", "molecules": "Si₂CH₁₃N₄F + OH⁻ + 2 H₂O", "free_energy_at_25_C_kJ_per_mol": {"ωB97M-V": 66.2, "PBE0-D3(BJ)": 67.5, "r²SCAN-D4": 57.7, "LC-ωPBE-D3(BJ)": 70.8, "ωB97M-V in C-PCM": 74.0}, "energy_without_thermal_terms_by_ωB97M-V_kJ_per_mol": -12.2, "centre": "Si4", "centre's_charge": 1.75, "centre's_neighbours": [{"atoms": "Si4–N2", "group": "NH(C)(Si), which leaves", "length_ang": 2.079, "bond_order": 0.38, "charge": -0.81, "hydrogen_bonds_accepted": 0}, {"atoms": "Si4–N5", "group": "NH₂", "length_ang": 1.735, "bond_order": 0.78, "charge": -1.05, "hydrogen_bonds_accepted": 0, "angle_from_the_leaving_atom": 87}, {"atoms": "Si4–N6", "group": "NH₂", "length_ang": 1.759, "bond_order": 0.72, "charge": -1.01, "hydrogen_bonds_accepted": 1, "angle_from_the_leaving_atom": 91}, {"atoms": "Si4–N7", "group": "NH₂", "length_ang": 1.741, "bond_order": 0.77, "charge": -1.04, "hydrogen_bonds_accepted": 0, "angle_from_the_leaving_atom": 88}, {"atoms": "Si4–F8", "group": "F", "length_ang": 1.732, "bond_order": 0.47, "charge": -0.67, "hydrogen_bonds_accepted": 0, "angle_from_the_leaving_atom": 177}]}, {"point": "saddle 3", "what": "Between the two ends of its descents, Si4–N2 breaks.", "unstable_mode_per_cm": "57i", "that_mode_mostly_changes": ["N2–Si4"], "free_energy_at_25_C_kJ_per_mol": {"ωB97M-V": 67.0, "PBE0-D3(BJ)": 71.1, "r²SCAN-D4": 59.5, "LC-ωPBE-D3(BJ)": 77.7, "ωB97M-V in C-PCM": 72.3}, "energy_without_thermal_terms_by_ωB97M-V_kJ_per_mol": 1.5, "centre": "Si4", "centre's_charge": 1.82, "centre's_neighbours": [{"atoms": "Si4–N2", "group": "NH(C)(Si), which leaves", "length_ang": 2.706, "bond_order": 0.12, "charge": -0.84, "hydrogen_bonds_accepted": 0}, {"atoms": "Si4–N5", "group": "NH₂", "length_ang": 1.709, "bond_order": 0.82, "charge": -1.06, "hydrogen_bonds_accepted": 0, "angle_from_the_leaving_atom": 79}, {"atoms": "Si4–N6", "group": "NH₂", "length_ang": 1.741, "bond_order": 0.74, "charge": -1.03, "hydrogen_bonds_accepted": 1, "angle_from_the_leaving_atom": 82}, {"atoms": "Si4–N7", "group": "NH₂", "length_ang": 1.719, "bond_order": 0.8, "charge": -1.04, "hydrogen_bonds_accepted": 0, "angle_from_the_leaving_atom": 80}, {"atoms": "Si4–F8", "group": "F", "length_ang": 1.662, "bond_order": 0.56, "charge": -0.62, "hydrogen_bonds_accepted": 0, "angle_from_the_leaving_atom": 176}], "other_imaginary_modes_counted_as_real_per_cm": ["11i"]}, {"point": "the products' complex", "molecules": "SiH₇N₃OF⁻ + SiCH₇N + 2 H₂O", "free_energy_at_25_C_kJ_per_mol": {"ωB97M-V": 8.9, "PBE0-D3(BJ)": 9.9, "r²SCAN-D4": -4.5, "LC-ωPBE-D3(BJ)": 17.4, "ωB97M-V in C-PCM": 16.4}, "energy_without_thermal_terms_by_ωB97M-V_kJ_per_mol": -68.1, "centre": "Si4", "centre's_charge": 1.77, "centre's_neighbours": [{"atoms": "Si4–N2", "group": "NH(C)(Si), which leaves", "length_ang": 4.069, "bond_order": 0, "charge": -0.85, "hydrogen_bonds_accepted": 1}, {"atoms": "Si4–N5", "group": "NH₂", "length_ang": 1.76, "bond_order": 0.72, "charge": -1.03, "hydrogen_bonds_accepted": 1}, {"atoms": "Si4–N6", "group": "NH₂", "length_ang": 1.749, "bond_order": 0.75, "charge": -1.06, "hydrogen_bonds_accepted": 0}, {"atoms": "Si4–N7", "group": "NH₃", "length_ang": 2.155, "bond_order": 0.3, "charge": -0.78, "hydrogen_bonds_accepted": 0}, {"atoms": "Si4–F8", "group": "F", "length_ang": 1.735, "bond_order": 0.47, "charge": -0.67, "hydrogen_bonds_accepted": 0}, {"atoms": "Si4–O11", "group": "O", "length_ang": 1.618, "bond_order": 0.88, "charge": -1.11, "hydrogen_bonds_accepted": 2}]}], "barrier": {"at_25_C_kJ_per_mol": {"ωB97M-V": 78.7, "PBE0-D3(BJ)": 73.7, "r²SCAN-D4": 65.0, "LC-ωPBE-D3(BJ)": 82.2, "ωB97M-V in C-PCM": 84.7}, "range_over_the_methods_kJ_per_mol": 19.7, "that_range_as_percent_of_ωB97M-V's_barrier": 25, "by_ωB97M-V_it_runs": "from the separate reactants to saddle 2", "its_parts_by_ωB97M-V_kJ_per_mol": {"energy_in_a_vacuum": -27.9, "the_continuum": 26.9, "zero_point_energy": 11.6, "thermal_enthalpy": -9.8, "minus_T_times_entropy": 78.0}, "the_same_rise_by_the_structures'_B3LYP-D4_kJ_per_mol": 93.1}, "rates": [{"celsius": 25, "barrier_by_ωB97M-V_kJ_per_mol": 78.7, "log10_of_the_rate_per_second_with_1_mol_per_L_of_etchant": {"ωB97M-V": -1.0, "PBE0-D3(BJ)": -0.1, "r²SCAN-D4": 1.4, "LC-ωPBE-D3(BJ)": -1.6, "ωB97M-V in C-PCM": -2.0}, "log10_of_the_dilute_rate_constant_from_the_separate_reactants_by_ωB97M-V_L_per_mol_s": -1.0}, {"celsius": 80, "barrier_by_ωB97M-V_kJ_per_mol": 92.1, "log10_of_the_rate_per_second_with_1_mol_per_L_of_etchant": {"ωB97M-V": -0.8, "PBE0-D3(BJ)": 0.0, "r²SCAN-D4": 1.4, "LC-ωPBE-D3(BJ)": -1.3, "ωB97M-V in C-PCM": -1.6}}], "net_reaction": {"about": "That bond's reaction with the neutral reagent, between separate molecules in the continuum with no explicit water, each at 1 mol/L but for water, which is pure. Against eight measured equilibria, ωB97M-V's net reactions are 28 kJ/mol (109%) too favourable for the four in which HF replaces a borate's OH, and 6 (47%) off on average for the rest. Against the NBS tables (Wagman et al., J. Phys. Chem. Ref. Data 11, Suppl. 2, 1982), ωB97M-V in SMD hydrates a lone HF 14 kJ/mol (43%) too weakly, and a water 4 kJ/mol (16%) too strongly, which by itself makes the side with HF too high.", "smiles": "CN([SiH3])[Si](N)(N)N + F >> CN[SiH3] + N[Si](N)(N)F", "free_energy_at_25_C_kJ_per_mol": {"ωB97M-V": -94.9, "PBE0-D3(BJ)": -90.9, "r²SCAN-D4": -99.5, "LC-ωPBE-D3(BJ)": -90.4, "CCSD(T)": -92.3, "ωB97M-V in C-PCM": -93.7}, "energy_without_thermal_terms_by_ωB97M-V_kJ_per_mol": -81.2}, "starts_in_the_search": 9940, "series": ["Si(NH₂)₃ bound to N, in which what changes is the group that leaves", "Si(NH₂)₃–N(CH₃)SiH₃ with each etchant"], "structures_ang": {"the separate cluster": ["C -0.210 1.441 1.436", "N 0.425 0.470 0.526", "Si 2.109 0.106 0.694", "Si -0.575 -0.414 -0.587", "N -1.795 0.689 -1.086", "N -1.453 -1.783 -0.027", "N 0.568 -1.081 -1.690", "H -1.119 1.023 1.902", "H -0.501 2.368 0.912", "H 0.473 1.723 2.251", "H 2.621 0.899 1.843", "H 2.921 0.471 -0.499", "H 2.379 -1.330 0.976", "H -2.539 0.374 -1.705", "H -1.559 1.660 -1.277", "H -0.954 -2.622 0.259", "H -2.280 -1.647 0.549", "H 1.196 -0.473 -2.211", "H 0.293 -1.875 -2.266"], "the reactants' complex": ["C -2.177 -0.900 -2.082", "N -1.125 0.118 -1.868", "Si -1.161 1.434 -2.987", "Si -0.157 -0.067 -0.441", "N -1.187 -0.016 0.944", "N 0.697 -1.575 -0.363", "N 1.045 1.169 -0.332", "F 1.959 -0.162 3.625", "O 1.020 -2.308 2.427", "O 0.015 1.524 3.109", "O 3.238 0.500 1.429", "H -3.166 -0.554 -1.733", "H -2.265 -1.161 -3.151", "H -1.944 -1.832 -1.544", "H -2.439 2.197 -2.899", "H -0.036 2.362 -2.736", "H -1.075 0.920 -4.382", "H -2.138 0.329 0.822", "H -1.191 -0.823 1.566", "H 0.200 -2.405 -0.688", "H 1.630 -1.579 -0.776", "H 0.742 2.052 0.079", "H 1.584 1.375 -1.173", "H 1.369 -1.503 2.892", "H 0.947 -2.043 1.479", "H -0.421 1.087 2.342", "H 0.757 0.901 3.339", "H 2.791 0.249 2.280", "H 2.488 0.711 0.823"], "saddle 1": ["C 1.454 0.615 1.607", "N 0.154 -0.065 1.760", "Si -0.662 0.155 3.259", "Si -0.687 -0.567 0.277", "N -2.091 -1.307 0.974", "N -0.934 1.000 -0.477", "N 0.555 -1.546 -0.482", "F -1.749 -1.181 -1.649", "O 2.107 -0.203 -2.362", "O 1.230 2.325 -1.548", "O -0.394 -0.576 -3.770", "H 2.092 0.469 2.494", "H 1.354 1.706 1.449", "H 2.005 0.214 0.744", "H -1.748 1.180 3.237", "H -1.274 -1.097 3.778", "H 0.338 0.614 4.261", "H -2.737 -1.715 0.303", "H -1.955 -1.949 1.753", "H -1.603 0.989 -1.245", "H -1.224 1.709 0.198", "H 1.170 -2.013 0.185", "H 0.185 -2.236 -1.132", "H 1.934 0.742 -2.154", "H 1.602 -0.684 -1.643", "H 0.865 2.834 -2.287", "H 0.440 1.836 -1.156", "H 0.506 -0.435 -3.411", "H -0.935 -0.812 -2.962"], "intermediate 1": ["C -1.576 -2.399 -0.855", "N -1.164 -1.666 0.346", "Si -1.649 -2.241 1.901", "Si -0.181 -0.192 0.266", "N 1.560 -0.315 0.572", "N 0.090 -0.088 -1.549", "N -1.005 1.380 0.278", "F -0.353 -0.162 2.084", "O 2.648 2.137 1.378", "O 1.691 1.931 -2.343", "O 0.748 3.491 -0.220", "H -2.200 -3.266 -0.589", "H -0.716 -2.787 -1.428", "H -2.172 -1.773 -1.542", "H -2.596 -1.385 2.669", "H -2.420 -3.499 1.636", "H -0.560 -2.666 2.825", "H 1.818 -0.843 1.404", "H 2.275 1.254 1.092", "H 2.137 -0.626 -0.208", "H 1.098 1.151 -2.028", "H -1.588 1.557 1.094", "H -1.548 1.594 -0.558", "H 2.067 2.768 0.901", "H 1.148 3.101 -1.031", "H -0.771 0.041 -2.084", "H 2.595 1.661 -2.124", "H 0.103 2.771 0.049", "H 0.520 -0.929 -1.938"], "saddle 2": ["C -0.972 -0.227 -1.915", "N -0.325 0.540 -0.815", "Si -0.463 2.268 -1.177", "Si -0.813 0.019 1.037", "N 0.669 0.760 1.638", "N -0.709 -1.700 0.645", "N -2.307 0.907 0.914", "F -1.202 -0.380 2.707", "O 2.125 0.030 -1.197", "O 2.568 -1.200 2.336", "O 1.905 -2.407 -0.129", "H -2.058 -0.325 -1.765", "H -0.812 0.258 -2.893", "H -0.532 -1.232 -1.989", "H 0.370 2.548 -2.375", "H -1.862 2.629 -1.513", "H 0.020 3.095 -0.051", "H 0.580 1.192 2.556", "H 1.206 1.381 1.039", "H -1.132 -2.005 -0.229", "H -1.072 -2.297 1.386", "H -2.764 1.069 0.022", "H -3.000 0.785 1.647", "H 0.882 0.297 -0.974", "H 2.232 0.056 -2.158", "H 1.894 -0.495 2.126", "H 2.510 -1.767 1.537", "H 0.974 -2.254 0.193", "H 2.086 -1.543 -0.603"], "intermediate 2": ["C -0.961 -0.542 -1.411", "N -0.350 0.327 -0.366", "Si -0.569 2.048 -0.817", "Si -0.833 -0.083 1.614", "N 0.627 0.756 2.035", "N -0.728 -1.812 1.303", "N -2.321 0.784 1.363", "F -1.205 -0.327 3.288", "O 2.370 -0.143 -0.703", "O 2.171 0.081 -3.274", "O 2.014 -2.354 0.719", "H -2.043 -0.642 -1.250", "H -0.799 -0.134 -2.422", "H -0.498 -1.538 -1.387", "H 0.288 2.289 -2.006", "H -1.979 2.249 -1.213", "H -0.173 2.959 0.270", "H 0.940 0.681 2.999", "H 1.424 0.772 1.406", "H -1.123 -2.178 0.440", "H -1.082 -2.380 2.071", "H -2.796 0.773 0.465", "H -3.009 0.741 2.111", "H 0.695 0.157 -0.430", "H 2.947 0.529 -0.312", "H 2.260 0.020 -2.256", "H 1.448 0.708 -3.417", "H 1.069 -2.221 0.987", "H 2.215 -1.520 0.194"], "saddle 3": ["C -1.497 0.450 -1.230", "N -0.825 0.213 0.057", "Si -1.832 0.345 1.476", "Si 0.704 -2.019 0.117", "N 1.503 -1.028 1.259", "N 0.974 -1.595 -1.550", "N -0.827 -2.700 0.501", "F 1.630 -3.389 0.283", "O -0.323 3.864 0.209", "O 1.438 2.010 0.606", "O 2.221 0.985 -1.706", "H -2.226 -0.352 -1.431", "H -0.761 0.452 -2.046", "H -2.037 1.415 -1.268", "H -2.413 1.713 1.615", "H -1.044 0.045 2.690", "H -2.966 -0.601 1.340", "H 2.381 -1.382 1.633", "H 1.534 -0.012 1.143", "H 0.149 -1.553 -2.146", "H 1.664 -2.188 -2.015", "H -1.684 -2.254 0.192", "H -0.902 -3.710 0.387", "H 0.378 3.140 0.396", "H -0.014 0.840 0.157", "H -1.135 3.539 0.622", "H 1.791 0.095 -1.673", "H 2.148 2.277 1.206", "H 1.971 1.402 -0.824"], "the products' complex": ["C 2.640 -0.409 -1.357", "N 1.811 0.789 -1.199", "Si 2.271 2.304 -1.882", "Si -1.894 -0.178 0.177", "N -1.022 -0.278 -1.349", "N -3.167 -1.329 0.511", "N -0.550 -1.736 0.816", "F -3.021 0.955 -0.499", "O -1.515 -0.197 3.751", "O 1.297 1.042 1.612", "O -1.302 0.759 1.355", "H 3.690 -0.185 -1.109", "H 2.300 -1.200 -0.669", "H 2.619 -0.823 -2.383", "H 3.569 2.732 -1.296", "H 2.453 2.295 -3.365", "H 1.211 3.286 -1.550", "H -0.611 -1.170 -1.615", "H -1.515 0.105 -2.153", "H -0.691 -1.928 1.810", "H 0.295 0.925 1.527", "H 0.415 -1.412 0.721", "H -0.621 -2.629 0.321", "H -1.459 0.170 2.797", "H -2.448 -0.424 3.874", "H -4.117 -0.966 0.561", "H 1.594 1.006 0.672", "H 0.805 0.555 -1.284", "H -3.038 -2.058 1.208"]}, "run_times": ["search by a learned potential (OrbMol-v2) plus a model of solvation (29 atoms): 1,204 s on 32 vCPUs (Intel Xeon).", "convergence of saddles, with the descents to their ends, by B3LYP-D4 in C-PCM water, in PySCF, 3 runs (29 atoms): 603 to 847 s each on 8 vCPUs (AMD EPYC).", "relaxation of the lowest candidates by B3LYP-D4 in C-PCM water, in PySCF, 4 runs (29 atoms): 376 to 507 s each on 8 vCPUs (AMD EPYC, Intel Xeon).", "vibrations by B3LYP-D4 in C-PCM water, in PySCF, 8 runs (19 to 29 atoms): 221 to 1,184 s each on 16 vCPUs (AMD EPYC, Intel Xeon).", "search by a learned potential (OrbMol-v2) plus a model of solvation, 3 runs (10 to 19 atoms): 122 to 280 s each on 16 vCPUs (AMD EPYC, Intel Xeon).", "relaxation of the lowest candidates by B3LYP-D4 in C-PCM water, in PySCF, 5 runs (2 to 19 atoms): 12 to 374 s each on 4 vCPUs (AMD EPYC, Intel Xeon).", "vibrations by B3LYP-D4 in C-PCM water, in PySCF, 4 runs (2 to 11 atoms): 7 to 154 s each on 4 vCPUs (AMD EPYC, Intel Xeon).", "search by a learned potential (OrbMol-v2) plus a model of solvation, 2 runs (2 to 10 atoms): 11 to 29 s each on 4 vCPUs (AMD EPYC).", "def2-TZVPD single points in PySCF, in four functionals in SMD water, and in ωB97M-V also in C-PCM and a vacuum, 12 runs (2 to 29 atoms): 11 to 1,096 s each on 4 vCPUs (AMD EPYC, Intel Xeon)."]}